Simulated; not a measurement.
{"formula": "KB3N2H12", "space_group": "Cmcm", "property": "electric field gradients and quadrupole couplings", "method": {"name": "r²SCAN", "program": "dft", "known_error": "In our tests on 74 crystals, 83 quadrupole couplings of various elements lay typically 10% from the measured ones, and within 25% four times in five, though small ones can be far off."}, "notes": ["The gradients are for atoms at rest. Vzz is the tensor's principal value of largest size. A coupling is the size of eQVzz/h, for the isotope's tabulated quadrupole moment Q (Stone, IAEA, INDC(NDS)-0833, 2021). A site's number counts its element's sites in the structure's order.", "Our tests had no ²H, and no ¹⁴N in a molecule. Where water or a CH₃, NH₃ or NH₄ group turns, a measured coupling is an average, and can be far smaller.", "The remaining notes are on the crystal's structure and ground state.", "The gap in r²SCAN is typically 20 to 30% too narrow, by our tests."], "caution": "The crystal's structure or ground state is in some doubt; see the notes after the results.", "structure": {"cell": {"a": 5.132, "b": 7.313, "c": 19.092}, "sites": [["K", "4a", 0, 0, 0], ["B", "4c", 0, 0.273, 0.25], ["B", "8f", 0, 0.2678, 0.1132], ["N", "8f", 0, 0.3925, 0.1811], ["H", "8f", 0, 0.1068, 0.1303], ["H", "8g", 0.1967, 0.1813, 0.25], ["H", "16h", 0.157, 0.4777, 0.1804], ["H", "16h", 0.195, 0.2956, 0.0779]], "relaxed_in": "r²SCAN", "starting_structure": "a measured one from the Crystallography Open Database"}, "values": {"sites": {"K": {"Vzz_1e21_V_per_m2": -1.91, "asymmetry": 0.53, "isotope": "39K", "quadrupole_coupling_size_MHz": 2.79, "highest_NQR_line_MHz": 1.46}, "B1": {"Vzz_1e21_V_per_m2": -1.41, "asymmetry": 0.75, "Vzz_axis": "along a", "isotope": "11B", "quadrupole_coupling_size_MHz": 1.39, "highest_NQR_line_MHz": 0.756}, "B2": {"Vzz_1e21_V_per_m2": 1.0, "asymmetry": 0.11, "Vzz_axis": "towards a neighbouring N", "isotope": "11B", "quadrupole_coupling_size_MHz": 0.984, "highest_NQR_line_MHz": 0.493}, "N": {"Vzz_1e21_V_per_m2": -2.98, "asymmetry": 0.77, "isotope": "14N", "quadrupole_coupling_size_MHz": 1.47, "highest_NQR_line_MHz": 1.38}, "H1": {"Vzz_1e21_V_per_m2": 1.76, "asymmetry": 0.12, "isotope": "2H", "quadrupole_coupling_size_MHz": 0.122, "highest_NQR_line_MHz": 0.095}, "H2": {"Vzz_1e21_V_per_m2": 1.86, "asymmetry": 0.07, "isotope": "2H", "quadrupole_coupling_size_MHz": 0.129, "highest_NQR_line_MHz": 0.099}, "H3": {"Vzz_1e21_V_per_m2": 3.41, "asymmetry": 0.04, "isotope": "2H", "quadrupole_coupling_size_MHz": 0.236, "highest_NQR_line_MHz": 0.179}, "H4": {"Vzz_1e21_V_per_m2": 1.86, "asymmetry": 0.1, "isotope": "2H", "quadrupole_coupling_size_MHz": 0.129, "highest_NQR_line_MHz": 0.1}}}, "ground_state": {"method": "r²SCAN", "program": "dft", "energy_above_hull_meV_per_atom": 67, "magnetic_order": "none"}, "notes_on_the_results": {"notes": ["By Löwdin's projections, B1's p orbital along the axis of Vzz holds 0.97 electrons, and the two across it 0.65 each on average; B2's p orbital along the axis of Vzz holds 0.67 electrons, and the two across it 0.94 each on average. These counts move charge from anions to cations, so they compare only between sites with like neighbours, and to about 0.03 electron. In our tests such counts followed large changes of a gradient, but not always those of about 10%.", "The remaining notes are on the crystal's structure and ground state.", "Its volume ends 7% larger and its cell's a ends 9% longer than in the measured structure from which it began, which is beyond the usual error."]}, "run_times": {"this_property": ["r²SCAN single point with electric field gradients (36 atoms, 144 k-points): 6 s on 16 vCPUs (AMD EPYC).", "r²SCAN single point (36 atoms, 144 k-points): 9 s on 16 vCPUs (AMD EPYC).", "Together these used 4.0 vCPU-minutes."]}}